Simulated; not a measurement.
{"film": "amorphous ZnSnO₃", "guest": "Au", "method": "Plane-wave PAW DFT in our DFT code, at Γ, in fixed periodic cells with one added atom of the guest. Many starts were proposed by a learned potential, and r²SCAN found every structure here, with a cutoff of 330 eV, coarse grids and a held total spin. Energies are single points at those structures, with a free spin and the program's search for lower electronic states, in r²SCAN, r²SCAN+rVV10 and PBEsol at 570 eV, and in HSE06 and DD-PBE0 at 510 eV. (The cutoffs are smooth, and the program's warnings quote their upper ends, 10% higher.) Another method may prefer another site, spin or path than r²SCAN's. DD-PBE0 is PBE0 with 1/ε∞ of exact exchange, here 0.24. A full shell with a wide gap was tested for a magnetic state only in r²SCAN. There is no spin–orbit coupling, and no thermal or zero-point term. A cell's highest filled and lowest empty Kohn–Sham levels are given where they lie at the guest, shifted for its images, which can put them outside the gap.", "cells": "The film is modelled by 6 periodic cells, with no surface, which were chosen from 8 for a low energy and a wide gap. First the learned potential PET-MAD-S 1.6 quenched them from the melt at a median rate of about 60 K/ps, with springs to keep hot anions from pairing. r²SCAN, in an earlier build of our DFT code, then aged each by keeping whichever of over 100 local disturbances lowered it, and r²SCAN+rVV10 relaxed it to zero stress. This record uses 2 of them.", "check_against_measurements": "We found no measured energy of solution or charge level to check these against. Ten ions' bonds in silica, two silicate glasses and As₂Se₃ were a mean of 3.7% from those in X-ray absorption, and mostly too long, which missed our mark of 3%. The measured ions have compensating charges nearby, which these lack, and six are in a glass of another composition.", "known_errors": "Cells scatter by a median 0.14 eV, and in 10 trials another seed's first search moved the stablest energy by a mean of 0.15 eV (each about 6% of a typical one), and at worst by 0.65 eV. In cells four times as large, 9 energies at charge +1 moved by a mean of 0.02 eV (about 1%), 16 at +2 by 0.10 eV (2%), and 10 at higher charges by 0.25 eV (5%), and at worst by 0.53 eV. About a tenth of charged sites have a potential that is centred away from the guest, and can be further off. VASP's r²SCAN, at the same structures, differed from 21 energies of solution by a mean of 0.04 eV (1.5%). A search twice as hard found a site over 0.1 eV lower for 16 of 81 charges, and ended that much higher for 3. Real films have rarer and deeper sites, and other defects, than a few small cells do, and their density may differ.", "film_alone": {"atoms_in_a_cell": {"O": 63, "Sn": 21, "Zn": 21}, "density_g_per_cm3": 6.42, "r²SCAN_permittivity_at_Γ_as_a_median_of_three_cells": {"static": 15.03, "optical": 4.12}, "gap_at_Γ_eV": {"r²SCAN": 1.27, "r²SCAN+rVV10": 1.23, "PBEsol": 0.72, "HSE06": 2.41, "DD-PBE0": 3.04}}, "definitions": "An energy of solution is that of moving one atom from its own crystal (fcc Au, relaxed in each semilocal method on a dense mesh), or from the vacuum, to the lowest site found in a cell. Any electrons go to or from the middle of that method's gap. A real contact sets another Fermi level, and each eV higher adds the charge × 1 eV, so a negative energy needn't mean that the metal dissolves. A charge is the whole cell's, and needn't be the guest's oxidation state. Its images are corrected by Kumagai and Oba's scheme. Charges from −1 to +3 were tried. A learned potential relaxed over 100 starts in a cell, in its voids and its bonds, and at each charge r²SCAN relaxed the lowest few and some others. In cell 1 r²SCAN also started from low sites found there for Rh, Li and Ir. In cell 2 r²SCAN also started from low sites found there for Co, Na and Li. The guest replaces no atom, so a slow reaction with the film could end lower. A charge has values only if r²SCAN leaves no loose electron, hole or spin in the film in at least half of the cells, though the film's own bonds may take up or give a pair of electrons. A level under 0 or over the gap lies in a band. Two of the film's atoms count as bonded up to 0.33 Å over their covalent radii's sum, unless both are Si, Ge, B or P and they share two or more N, O or C neighbours. A bond is listed as broken or made only if their distance also changes by over 0.5 Å, and a metal's contacts with metals, Si or Ge aren't listed.", "stablest_charge_at_mid-gap": {"r²SCAN": "+1", "r²SCAN+rVV10": "+1", "PBEsol": "+1", "HSE06": "+3", "DD-PBE0": "+3"}, "its_mean_energy_of_solution_eV": {"from_its_crystal": {"r²SCAN": 0.83, "r²SCAN+rVV10": 0.65, "PBEsol": 0.63}, "from_the_free_atom": {"r²SCAN": -2.6, "r²SCAN+rVV10": -3.17, "PBEsol": -3.1, "HSE06": -2.26, "DD-PBE0": -2.31}}, "references'_moments_μB": {"the_free_atom": 1.0}, "mean_charge_levels_over_the_valence_edge_eV": {"r²SCAN": {"+3/+1": 0.39, "+1/−1": 1.42}, "r²SCAN+rVV10": {"+3/+1": 0.38, "+1/−1": 1.38}, "PBEsol": {"+3/+1": 0.31, "+1/−1": 0.98}, "HSE06": {"+3/+1": 1.29, "+1/−1": 2.47}, "DD-PBE0": {"+3/+1": 1.62, "+1/−1": 2.8}}, "methods_agree_on": {"the_stablest_charge": false, "the_sign_from_its_crystal": true, "the_sign_from_the_free_atom": true}, "by_charge": {"−1": {"mean_from_its_crystal_eV": {"r²SCAN": 2.4, "r²SCAN+rVV10": 2.18, "PBEsol": 1.88}, "mean_from_the_free_atom_eV": {"r²SCAN": -1.03, "r²SCAN+rVV10": -1.64, "PBEsol": -1.86, "HSE06": 0.44, "DD-PBE0": 0.44}, "r²SCAN_lowest_sites": {"cell 1": {"from_its_crystal_eV": 2.95, "charge_correction_in_that_eV": 0.12, "film's_bonds_changed": {"broken": {"Zn–O": 6}, "made": {"Zn–O": 7}}, "neighbours_Å": "O 2.28, O 2.46, Sn 2.53, Zn 2.69, Zn 2.83, Zn 2.91", "guest's_Bader_charge_e": -0.06, "cell's_moment_μB": 0, "atoms_within_3.6_Å_of_the_guest_xyz": "O -0.86 2.11 0.02; O -1.64 -1.72 0.64; Sn 2.09 -1.21 -0.76; Zn 1.40 -0.12 2.30; O -1.43 0.54 2.23; Zn 2.03 1.91 0.45; O -0.37 0.86 -2.70; O 2.79 0.06 0.81; Zn -0.61 -2.66 -1.01; Sn -2.97 -0.21 0.97; O -2.93 0.69 -0.94; Sn -0.14 2.63 -1.77; O 1.28 1.85 2.25; O 0.94 -2.04 2.45; O 1.05 -2.45 -2.10; O 1.82 2.56 -1.33; O -2.02 -1.85 -2.08; Sn -2.15 0.00 -2.84"}, "cell 2": {"from_its_crystal_eV": 1.84, "charge_correction_in_that_eV": 0.05, "film's_bonds_changed": {"broken": {"Zn–O": 1}, "made": {"Zn–O": 1}}, "neighbours_Å": "O 2.07, O 2.08, Zn 2.69", "guest's_Bader_charge_e": 0.39, "cell's_moment_μB": 0, "atoms_within_3.6_Å_of_the_guest_xyz": "O -1.77 -0.91 0.58; O 1.71 1.07 -0.51; Zn 0.61 -2.48 -0.83; O 0.19 -2.59 1.15; O -1.37 2.45 -0.78; O 1.79 0.52 2.25; Zn 0.49 2.54 -1.47; O -0.23 1.22 -2.75; O 0.12 2.41 2.04; Zn -3.12 0.49 0.62; Sn -1.33 -1.92 2.32; Zn -2.57 -1.85 -1.00; O 2.07 -1.82 -1.89; Sn 2.13 2.27 1.34; O -1.02 -0.25 3.26; Sn 3.11 -0.11 -1.46; O -1.10 -2.94 -1.60"}}}, "+1": {"mean_from_its_crystal_eV": {"r²SCAN": 0.83, "r²SCAN+rVV10": 0.65, "PBEsol": 0.63}, "mean_from_the_free_atom_eV": {"r²SCAN": -2.6, "r²SCAN+rVV10": -3.17, "PBEsol": -3.1, "HSE06": -2.09, "DD-PBE0": -2.12}, "r²SCAN_lowest_sites": {"cell 1": {"from_its_crystal_eV": 1.09, "charge_correction_in_that_eV": 0.06, "film's_bonds_changed": {"broken": {"Zn–O": 1, "Sn–O": 2}, "made": {"Sn–O": 2, "Zn–O": 1}}, "neighbours_Å": "O 1.97, O 1.98, O 2.40, Sn 2.64", "guest's_Bader_charge_e": 0.43, "cell's_moment_μB": 0, "atoms_within_3.6_Å_of_the_guest_xyz": "O 1.84 -0.23 0.67; O -1.87 -0.04 -0.66; O 0.13 -1.80 -1.57; Sn -0.47 1.96 1.71; Zn 2.45 -0.78 -1.15; Zn -1.87 -1.97 -1.34; O 0.07 1.86 -2.39; Zn -1.76 1.02 -2.28; Sn 1.73 -2.07 1.60; O -1.67 0.63 2.61; Sn -3.07 0.32 1.02; O 0.25 -3.24 0.86; O 0.29 3.35 0.57; O -2.62 -1.56 1.63; O 0.72 -1.23 3.15; O 1.28 1.89 2.62; O -2.48 2.37 0.78"}, "cell 2": {"from_its_crystal_eV": 0.56, "charge_correction_in_that_eV": 0.09, "film's_bonds_changed": {"broken": {"Zn–O": 1}, "made": {"Zn–O": 1}}, "neighbours_Å": "O 2.05, O 2.05, Zn 2.72", "guest's_Bader_charge_e": 0.47, "cell's_moment_μB": 0, "atoms_within_3.6_Å_of_the_guest_xyz": "O -1.75 -0.90 0.57; O 1.68 1.06 -0.51; Zn 0.61 -2.50 -0.86; O 0.23 -2.56 1.13; O 1.74 0.52 2.25; O -1.41 2.42 -0.76; Zn 0.45 2.53 -1.46; O -0.26 1.26 -2.78; O 0.10 2.43 2.04; Zn -3.07 0.53 0.68; Sn -1.27 -1.91 2.30; Zn -2.60 -1.84 -1.01; O 2.07 -1.82 -1.88; Sn 2.10 2.27 1.36; Sn 3.10 -0.10 -1.45; O -1.06 -0.24 3.25; O -1.12 -2.94 -1.60"}}}, "+3": {"mean_from_its_crystal_eV": {"r²SCAN": 1.32, "r²SCAN+rVV10": 1.11, "PBEsol": 0.74}, "mean_from_the_free_atom_eV": {"r²SCAN": -2.11, "r²SCAN+rVV10": -2.71, "PBEsol": -2.99, "HSE06": -2.26, "DD-PBE0": -2.31}, "r²SCAN_lowest_sites": {"cell 1": {"from_its_crystal_eV": 1.57, "charge_correction_in_that_eV": 0.82, "film's_bonds_changed": {"broken": {"Zn–O": 5}, "made": {"Zn–O": 6}}, "neighbours_Å": "O 1.97, O 1.98, O 1.99, O 2.02", "guest's_Bader_charge_e": 1.27, "cell's_moment_μB": 0, "atoms_within_3.6_Å_of_the_guest_xyz": "O -1.79 0.04 -0.81; O 1.54 -0.73 1.01; O -1.02 -1.07 1.34; O 1.07 1.25 -1.17; O 1.46 -1.66 -1.72; O -0.98 1.98 1.75; Zn -2.30 -1.79 -0.09; Sn 0.53 -2.08 2.19; O 2.24 2.12 1.27; Zn 0.47 1.60 -2.91; Zn -1.91 0.46 2.77; O -1.41 -2.62 -1.70; Sn 2.91 0.32 2.03; Sn 2.89 1.98 -0.67"}, "cell 2": {"from_its_crystal_eV": 1.06, "charge_correction_in_that_eV": 0.75, "film's_bonds_changed": {"broken": {"Zn–O": 4, "Sn–O": 1}, "made": {"Zn–O": 3}}, "neighbours_Å": "O 1.91, O 1.96, O 1.99, O 2.03", "guest's_Bader_charge_e": 1.18, "cell's_moment_μB": 0, "atoms_within_3.6_Å_of_the_guest_xyz": "O 0.93 -1.67 -0.05; O 1.60 0.65 0.93; O -1.38 -1.06 -0.98; O -0.64 1.92 0.18; O -1.51 0.22 2.26; Sn 0.36 -2.13 -1.92; Sn 1.24 2.58 1.39; Sn -2.39 1.77 1.30; Zn 0.71 -2.86 1.57; O 2.50 0.01 -2.24; Zn 2.51 1.74 -1.42; Zn -2.80 -0.29 -2.03; Sn 3.25 -0.60 1.16; O 0.15 -0.77 -3.44"}}}}, "charges_with_no_value": {"0": "In r²SCAN an electron lies in the film, away from the guest, in most or all of the cells.", "+2": "In r²SCAN an electron lies in the film, away from the guest, in most or all of the cells."}, "doubts": ["Some of these results are doubtful; see the notes after them."], "notes_on_the_results": {"doubts": ["At charge −1 in cell 2, in r²SCAN, r²SCAN+rVV10, PBEsol, HSE06 and DD-PBE0, an electron lies in the film, away from the guest.", "At charge −1 in cell 2, the program questions the state or energy in HSE06 and DD-PBE0 (gap_may_close)."]}, "run_times": ["the guest's starting places, by geometry alone, 2 runs: 5 to 6 s each on 4 vCPUs (AMD EPYC 9755).", "relaxations with a learned potential, and not DFT, 20 runs (106 atoms): 3 to 18 s each on one shared H100.", "relaxations at each charge, in r²SCAN at the searches' cutoff, in our DFT code, 2 runs (106 atoms): 85 to 100 s each on one H100.", "relaxations at each charge, in r²SCAN at the searches' cutoff, in our DFT code, 8 runs (106 atoms): 227 to 1,180 s each on 4 vCPUs (AMD EPYC 9755).", "relaxations of the film with the guest taken out, in r²SCAN at the searches' cutoff, in our DFT code, 4 runs (105 atoms): 393 to 777 s each on 4 vCPUs (AMD EPYC 9755).", "single points in r²SCAN, with the search for lower states, in our DFT code, 4 runs (105 atoms): 42 to 473 s each on 8 vCPUs (AMD EPYC 9755).", "single points in r²SCAN, then r²SCAN+rVV10, then PBEsol, with the search for lower states, in our DFT code, 10 runs (105 to 106 atoms): 123 to 354 s each on 8 vCPUs (AMD EPYC, AMD EPYC 9755).", "single points in HSE06, then DD-PBE0, with the search for lower states, in our DFT code, 2 runs (105 atoms): 32 to 37 s each on one H200.", "single points in HSE06, then DD-PBE0, with the search for lower states, in our DFT code, 8 runs (106 atoms): 15 to 38 s each on one H100.", "the free atom in r²SCAN, in our DFT code (1 atoms): 26 s on 8 vCPUs (AMD EPYC).", "the free atom in r²SCAN+rVV10, in our DFT code (1 atoms): 33 s on 8 vCPUs (AMD EPYC).", "the free atom in PBEsol, in our DFT code (1 atoms): 16 s on 8 vCPUs (AMD EPYC).", "the free atom in HSE06, in our DFT code (1 atoms): 22 s on 8 vCPUs (AMD EPYC).", "the free atom in DD-PBE0, in our DFT code (1 atoms): 123 s on 8 vCPUs (Intel Xeon).", "the guest's own crystal, relaxed in r²SCAN, in our DFT code (1 atoms): 10 s on 8 vCPUs (AMD EPYC).", "the guest's own crystal, relaxed in r²SCAN+rVV10, in our DFT code (1 atoms): 11 s on 8 vCPUs (AMD EPYC).", "the guest's own crystal, relaxed in PBEsol, in our DFT code (1 atoms): 8 s on 8 vCPUs (AMD EPYC)."]}